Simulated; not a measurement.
{"formula": "VFe2B4", "space_group": "Immm", "property": "altermagnetism and spin splitting", "method": {"name": "r²SCAN", "program": "dft", "known_error": "Its classing of a given order agreed with a second analysis for all 137 antiferromagnets in our tests, so it is as sure as the calculated order and structure."}, "notes": ["The remaining notes are on the crystal's structure and ground state.", "r²SCAN puts the magnetic metals Cr, Fe and Co too low in energy beside many of their compounds, so one that has been made can seem unstable, most of all where that element is among its competing phases.", "r²SCAN can give a metal moments that are too large, or that the real one lacks, and can choose the wrong order."], "caution": "The crystal's structure or ground state is in some doubt; see the notes after the results.", "values": {"is_altermagnet": false, "largest_spin_moment_within_a_sphere_μB": 2.15}, "structure": {"cell": {"a": 2.94, "b": 2.986, "c": 12.708}, "sites": [["V", "2a", 0, 0, 0], ["Fe", "4j", 0.5, 0, 0.1864], ["B", "4i", 0, 0, 0.4321], ["B", "4j", 0.5, 0, 0.3577]], "relaxed_in": "r²SCAN", "starting_structure": "a calculated one, made by putting other elements into a structure from the Materials Project or the Crystallography Open Database and relaxing it with the learned potential PET-OMat"}, "ground_state": {"method": "r²SCAN", "program": "dft", "energy_above_hull_meV_per_atom": 3, "magnetic_order": "antiferromagnetic"}, "notes_on_the_results": {"notes": ["In the calculated order, spins are opposed in 1/4 of the Fe–Fe pairs at 2.65 Å and in none at 2.94 Å. The real crystal's pattern can be another.", "It isn't an altermagnet, since a translation takes one spin's atoms to the other's, which makes the two spins' bands the same at every k-point. None of the orders that were searched is one.", "The remaining notes are on the crystal's structure and ground state.", "In its magnetic order, a distortion shifts atoms by up to 0.04 Å, which is averaged out in the structure that is given."]}}